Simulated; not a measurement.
{"formula": "AuAl2", "space_group": "Fm-3m", "property": "phonon-limited electrical resistivity", "method": {"name": "Harmonic phonons and their coupling to the electrons by linear response in PBEsol, with spin–orbit coupling, and then the Boltzmann equation, whose result our own script scales to the converged plasma energy", "program": "dft", "known_error": "In our tests on 16 heavy metals it gave 0.6 to 1.3 times the measured resistivities, and typically 0.85 times."}, "notes": ["The mesh of phonons stands for a supercell 13 Å wide. The electrons' smearing of 0.4 eV, with which the phonons were calculated, can hide a weak charge-density wave.", "The wire is a square one, whose walls scatter every electron diffusely.", "In our tests on 19 superconductors, which were without spin–orbit coupling, λ in PBEsol missed the value inferred from experiment by a factor of 1.4 on average.", "It's in PBEsol since the DFT code's linear response in r²SCAN doesn't take spin–orbit coupling."], "caution": "Some of these results are doubtful; see the notes after them.", "structure": {"cell": {"a": 6.01}, "sites": [["Au", "4a", 0, 0, 0], ["Al", "8c", 0.25, 0.25, 0.25]], "relaxed_in": "r²SCAN", "starting_structure": "a measured one from the Crystallography Open Database"}, "values": {"resistivity_300K_microohm_cm": 6.9, "resistivity_rise_300K_percent_per_K": 0.39, "resistivity_77K_microohm_cm": 0.87, "resistivity_of_8nm_wire_along_best_of_three_axes_300K_microohm_cm": 17, "current_weighted_mean_free_path_300K_nm": 17, "drude_lifetime_300K_fs": 15, "electronic_thermal_conductivity_by_wiedemann_franz_300K_W_per_m_K": 110, "plasma_energy_eV": 7.0, "root_mean_square_fermi_speed_1e6_m_per_s": 1.05, "states_of_both_spins_at_fermi_level_per_eV_per_atom": 0.31, "electron_phonon_coupling_lambda": 0.33, "transport_electron_phonon_coupling": 0.3, "phonon_energy_below_which_half_of_the_transport_coupling_lies_meV": 28}, "measured": ["The measured resistivity is 8 μΩ cm, at 295 K (quoted by Longo, thesis, 1968).", "A measured resistivity includes scattering by defects, and in a magnet by spins."], "ground_state": {"method": "r²SCAN", "program": "dft", "energy_above_hull_meV_per_atom": 0, "magnetic_order": "none"}, "notes_on_the_results": {"notes": ["In μΩ cm, the resistivity is 1207 times the transport coupling, λ_tr, over the square of the plasma energy in eV, times 0.92 for how fully 300 K excites the phonons, and times 1.00 for the rest: the current favours the states that scatter least, and the bands change within kT of the Fermi level. The rise with temperature and the value at 77 K are by Ziman's formula, which at 77 K lay 10 to 80% above the full Boltzmann equation in our tests.", "The mean free path isn't scaled to the converged plasma energy, and its convergence with the mesh for the Fermi surface wasn't checked. With an eighth of the points on the mesh for the Fermi surface, the resistivity comes out 2% lower, and the wire's differs by 5%. The full mesh's density of states is within 3% of the converged one. The phonons' own mesh wasn't refined. The phonons were calculated directly at none of the wavevectors that would double the primitive cell, so an instability there could be missed."]}, "run_times": {"this_property": ["PBEsol single point (3 atoms, 6×6×6 k-mesh): 1 s on 4 vCPUs (Intel Xeon).", "PBEsol relaxation, 2 runs (3 atoms): 3 s (16×16×16 k-mesh, 3 steps) and 4 s (9×9×9 k-mesh, 4 steps) on 4 vCPUs (AMD EPYC).", "PBEsol+SOC DFPT electron–phonon coupling with its ground state, Boltzmann resistivity and Eliashberg equations (3 atoms, 9×9×9 k-mesh, 3×3×3 q-mesh, 24×24×24 fine k- and q-mesh): 4.1 min on 16 vCPUs (AMD EPYC).", "Together these used 67 vCPU-minutes."]}}